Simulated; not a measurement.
{"formula": "Nb2NiZn3", "space_group": "P6_3/mmc", "property": "magnetic ground state among collinear orders", "method": {"name": "r²SCAN", "program": "dft", "known_error": "On metals of V to Ni other than oxides and halides in our tests, it told rightly whether a magnet has a net moment or is an antiferromagnet in 82 of 96, made strong magnets' net moments 14% too large on average, and gave moments to 13 of 22 that have no magnetic order. Its competing phases and elements may have used any of our builds. Put on one zero, their energies agreed within 0.13 meV per atom in nine of ten, but about one magnetic run in fifty ended in another state."}, "notes": ["The moments are spins alone, and a site's is that within a sphere whose radius is about 0.4 of its atom's shortest bond.", "Moments that are too large can reverse the polarisation's sign, as they do in iron.", "In our tests r²SCAN made most magnetic metals' net moments too large, a few by over half. A weak moment can be several times too large, and even a large one may not be real."], "caution": "Some of these results are doubtful; see the notes after them.", "values": {"magnetic_order": "ferromagnetic", "kind_of_order_is_decided_in_this_method": true, "net_moment_μB_per_formula_unit": 1.12, "magnetisation_T": 0.15, "site_moments_μB": {"Nb": 0.31, "Ni": 0.33}, "spin_polarisation_at_fermi_level_percent": -26, "list_of_orders": [{"order": "parallel spins", "energy_meV_per_magnetic_atom": 0}, {"order": "no moments", "energy_meV_per_magnetic_atom": 7.9}, {"order": "spins opposed in all of the Nb–Nb pairs at 2.96 Å and all of the Ni–Ni pairs at 3.98 Å", "energy_meV_per_magnetic_atom": 8.2}]}, "structure": {"cell": {"a": 4.973, "c": 7.957}, "sites": [["Nb", "4f", "1/3", "2/3", 0.0637], ["Ni", "2a", 0, 0, 0], ["Zn", "6h", 0.8317, 0.6634, 0.25]], "relaxed_in": "r²SCAN", "starting_structure": "a calculated one from the Alexandria database"}, "ground_state": {"method": "r²SCAN", "program": "dft", "energy_above_hull_meV_per_atom": 35}, "notes_on_the_results": {"notes": ["By their coarse meshes of k-points, the list's energies can be several meV off.", "The polarisation is averaged over about 0.1 eV, and is negative since it favours the minority spin.", "DFT often gives a metal weak moments that the real one lacks, so this one's may not be real.", "This is the lowest state found from 12 collinear starts. The list's distances and energies, per Nb or Ni atom, are from rougher runs with fewer k-points, on the structure relaxed from parallel spins. With the full k-points, and relaxed only where that promised a gain, the best other state lies 10.1 meV per Nb or Ni atom higher. The list leaves out further states, from +8.7 up."]}}